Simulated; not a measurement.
{"molecule": "Te(OMe)2", "what": "The cross section and rate for the ionisation of dimethoxotellurium by electrons, with its polarisability, in the gas", "formula": "C2H6O2Te", "ligands": {"OMe": "methoxo"}, "about": "Each species is calculated as one molecule in vacuum, in its lowest form found. Molecules are chosen to fill series, and some have never been made.", "series": ["The ions of M(OMe)2, in the gas", "The ions of Te(OMe)X, in the gas", "The ions of TeX2, in the gas", "The ions of TeH₂₋ₙ(OMe)ₙ, in the gas", "The ions of TeCl₂₋ₙ(OMe)ₙ, in the gas", "The ions of Te(OH)₂₋ₙ(OMe)ₙ, in the gas"], "method": {"structure": "The lowest form found of the neutral, a singlet, from starts that the learned potential OrbMol-v2 proposed. It was relaxed in ωB97X-D3(BJ), in PySCF.", "cross_section": "The binary-encounter-Bethe (BEB) model of Kim and Rudd (Phys. Rev. A 50, 3954), a formula with no fitted constant, on the binding and kinetic energies of Hartree–Fock orbitals from PySCF 2.15.1. Those are in def2-TZVP. The level with the largest share (93%) of the orbital that ωB97X-D3(BJ)'s ion lacks is moved to ωB97M-V's vertical ionisation energy, as is any that lies above that, and the others keep Hartree–Fock's energies, which are often too deep. The rates depend strongly on those levels, so they're rougher than the peak. It's the total over all the ions that a collision gives, but leaves out excitation followed by autoionisation. Orbitals of like energies are listed together. Atoms beyond Ne have that basis uncontracted, and SBKJC core potentials, after Huo and Kim (Chem. Phys. Lett. 319, 576). Ionisation from those cores is left out.", "on_G₀W₀'s_levels": "The same sum, on ωB97X-D3(BJ)'s orbitals in that basis, with their binding energies from PySCF's G₀W₀ (density-fitted, by analytic continuation), and with no level moved. Each estimates a band of the photoelectron spectrum, without spin–orbit coupling, though beyond about 20 eV a real band often breaks up into satellites. Levels that DFT puts deeper than 40 eV only keep DFT's energies, and are marked so. A level's make-up is Löwdin's, in the free atoms' orbitals.", "dipole_and_polarisability": "ωB97M-V without its VV10 term, in PySCF, with all electrons in x2c-TZVPPall and diffuse functions. The polarisability is the electronic part alone, from the dipole in small static fields."}, "checks_against_measurements": ["On 13 measured peak cross sections of main-group molecules (etchants, CO2 and halides of Si, Ga, Ge and Sn), BEB on Hartree–Fock's levels is off by a mean of 1.54 Å² (20.6%), and it misses the limits that were set beforehand (20% in values, 50% in their differences, and 85% of those with the right sign). Its mean signed error is -9.8%, and its largest is 3.71 Å². Its differences between related molecules are 38% off, and 10 of the 11 that are clearly not zero have the right sign. On those 13, BEB on G₀W₀'s levels is off by 22.7%, and misses the limits too. On 7 more (alcohols, oxides of nitrogen and C2H2), which are too few to judge, the two are off by 12.5% and 20.6%, or 16.1% and 19.5% with a rough value for SiMe4.", "The rates, and the cross sections away from the peak, aren't checked.", "On 240 measured photoelectron bands up to 20 eV, of 50 small closed-shell molecules with no metal (matched in order), G₀W₀ is off by a mean of 0.24 eV (1.6%) and at most 1.0 eV, which passes the limit of 3% that was set beforehand. On 58 measured first bands of closed shells, many with heavy atoms, G₀W₀ is off by a mean of 0.15 eV (1.3%) and at most 0.5 eV, which passes the limit of 3% that was set beforehand. Radicals' aren't checked.", "On 16 measured polarisabilities (of hydrides, halides, three metallocenes and OsO4), ωB97M-V is off by a mean of 0.31 Å³ (3.6%), which passes the limit of 6% that was set beforehand, as do its trends. It had no case like this one, so this counts as unchecked."], "vertical_ionisation_energy_eV": {"ωB97M-V": 8.27, "PBE0-D3(BJ)": 8.16, "r²SCAN-D4": 8.05, "B2GP-PLYP-D3(BJ)": 8.16, "CCSD(T)": 8.24}, "Hartree–Fock_orbitals_[binding_eV,kinetic_eV,electrons]": [[8.3, 17.8, 2, "moved to the ionisation energy"], [11.9, 48.0, 2], [12.2, 55.3, 2], [13.1, 43.4, 4], [15.2, 40.4, 2], [16.6, 39.3, 6], [17.5, 35.8, 4], [21.5, 30.6, 2], [25.0, 41.8, 2], [25.5, 37.1, 2], [36.5, 68.2, 4], [306.8, 436.0, 4], [559.6, 794.5, 4]], "BEB_cross_section_Å²": {"10 eV": 0.511, "12 eV": 1.07, "15 eV": 2.32, "20 eV": 4.83, "30 eV": 8.81, "50 eV": 12.2, "70 eV": 12.9, "100 eV": 12.7, "200 eV": 10.1, "500 eV": 6.01, "1000 eV": 3.65}, "its_peak": {"eV": 76, "Å²": 13.0}, "BEB_rate_coefficient_for_Maxwellian_electrons_m³_per_s": {"kT = 2 eV": {"value": 5.9e-16, "with_the_methods'_highest_and_lowest_ionisation_energies": [5.9e-16, 6.7e-16]}, "kT = 3 eV": {"value": 3.6e-15, "with_the_methods'_highest_and_lowest_ionisation_energies": [3.6e-15, 3.9e-15]}, "kT = 5 eV": {"value": 1.9e-14, "with_the_methods'_highest_and_lowest_ionisation_energies": [1.9e-14, 2e-14]}, "kT = 10 eV": {"value": 9.2e-14, "with_the_methods'_highest_and_lowest_ionisation_energies": [9.2e-14, 9.4e-14]}}, "on_G₀W₀'s_levels": {"G₀W₀_levels_[binding_eV,kinetic_eV,electrons,make-up]": [[8.1, 20.4, 2, "88% Te 5p"], [10.7, 56.6, 4, "74% O 2p"], [11.9, 44.5, 4, "48% O 2p"], [14.1, 45.1, 2, "40% O 2p, 20% C 2p"], [15.4, 34.0, 4, "48% C 2p, 24% H 1s"], [15.4, 41.3, 2, "41% O 2p, 34% C 2p"], [15.9, 32.1, 2, "42% C 2p, 28% O 2p"], [16.2, 39.0, 2, "41% O 2p, 33% C 2p"], [19.5, 33.5, 2, "39% Te 5s"], [22.3, 43.6, 2, "37% C 2s, 32% H 1s"], [22.6, 35.2, 2, "32% C 2s, 22% O 2p"], [30.8, 67.8, 4, "66% O 2s"], [280.7, 435.6, 4, "99% C 1s", "DFT's"], [523.2, 793.9, 4, "100% O 1s", "DFT's"]], "BEB_cross_section_Å²": {"10 eV": 0.529, "12 eV": 1.27, "15 eV": 2.84, "20 eV": 5.93, "30 eV": 10.4, "50 eV": 14.0, "70 eV": 14.7, "100 eV": 14.3, "200 eV": 11.4, "500 eV": 6.68, "1000 eV": 4.05}, "its_peak": {"eV": 73, "Å²": 14.7}, "BEB_rate_coefficient_for_Maxwellian_electrons_m³_per_s": {"kT = 2 eV": 6.9e-16, "kT = 3 eV": 4.3e-15, "kT = 5 eV": 2.3e-14, "kT = 10 eV": 1.1e-13}, "agreement": "Its first level, at 8.15 eV, is 1% below ωB97M-V's vertical ionisation energy without its spin–orbit shift. Its peak is 14% above that on Hartree–Fock's levels, and its rate at kT = 3 eV is 20% above theirs."}, "in_ωB97M-V": {"dipole_moment_D": 0.04, "mean_polarisability_Å³": 11.1}, "atoms_in_ωB97X-D3(BJ)_Å": "Te 0.000 0.000 0.000; C -2.822 -0.530 0.011; O -1.567 -1.071 -0.392; H -3.034 0.408 -0.511; H -2.850 -0.350 1.091; H -3.586 -1.266 -0.251; C -0.010 0.962 -2.707; O -0.283 1.349 -1.363; H -0.674 0.152 -3.025; H 1.029 0.638 -2.825; H -0.188 1.838 -3.334", "run_times": ["ωB97X-D3(BJ) relaxations of a neutral species, with its vibrations, and its single points in four functionals and with spin–orbit coupling, and its ions at that structure, its Hartree–Fock orbitals and its dipole in small fields, in PySCF (11 atoms): 470 s on 8 vCPUs (AMD EPYC).", "ωB97X-D3(BJ) single points of a neutral and its cation, with the neutral's Hartree–Fock orbitals and G0W0 levels, in PySCF (11 atoms): 46 s on 4 vCPUs (AMD EPYC)."]}